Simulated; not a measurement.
{"formula": "RhPd14Cu", "space_group": "Amm2", "property": "magnetic ground state among collinear orders", "method": {"name": "r²SCAN", "program": "dft", "known_error": "On metals with no moment on V to Ni or in an f shell in our tests, it told rightly whether a magnet has a net moment or is an antiferromagnet in 4 of 7, gave moments to 7 of 18 that have no magnetic order, and made weak magnets' moments several times too large. Its competing phases and elements may have used any of our builds. Put on one zero, their energies agreed within 0.13 meV per atom in nine of ten, but about one magnetic run in fifty ended in another state."}, "notes": ["The moments are spins alone, and a site's is that within a sphere whose radius is about 0.4 of its atom's shortest bond.", "A label such as Pd1 counts that element's sites, in the structure's order.", "r²SCAN can give a metal moments that are too large, or that the real one lacks, and can choose the wrong order."], "caution": "Some of these results are doubtful; see the notes after them.", "values": {"magnetic_order": "ferromagnetic", "kind_of_order_is_decided_in_this_method": true, "net_moment_μB_per_formula_unit": 6.91, "magnetisation_T": 0.34, "site_moments_μB": {"Rh": 1.33, "Pd1": 0.41, "Pd2": 0.39, "Pd3": 0.4, "Pd4": 0.41, "Pd5": 0.41, "Pd6": 0.44, "Pd7": 0.42, "Cu": 0.08}, "spin_polarisation_at_fermi_level_percent": -65, "list_of_orders": [{"order": "parallel spins", "energy_meV_per_magnetic_atom": 0}, {"order": "spins opposed in none of the Rh–Rh pairs at 5.50 Å and half at 9.02 Å", "energy_meV_per_magnetic_atom": 72}, {"order": "spins opposed in none of the Rh–Rh pairs at 5.50 Å and all at 9.02 Å", "energy_meV_per_magnetic_atom": 145}, {"order": "spins opposed in 2/3 of the Rh–Rh pairs at 5.50 Å and all at 9.02 Å", "energy_meV_per_magnetic_atom": 177}]}, "structure": {"cell": {"a": 9.021, "b": 5.489, "c": 9.536}, "sites": [["Rh", "2a", 0, 0, 0], ["Pd", "2b", 0.5, 0, 0.1684], ["Pd", "2b", 0.5, 0, 0.6684], ["Pd", "4c", 0.2474, 0, 0.336], ["Pd", "4c", 0.2481, 0, 0.8357], ["Pd", "4d", 0, 0.2505, 0.252], ["Pd", "4e", 0.5, 0.2495, 0.4188], ["Pd", "8f", 0.2437, 0.2492, 0.5836], ["Cu", "2a", 0, 0, 0.5003]], "relaxed_in": "r²SCAN", "starting_structure": "a calculated one from the Alexandria database"}, "ground_state": {"method": "r²SCAN", "program": "dft", "energy_above_hull_meV_per_atom": 33}, "notes_on_the_results": {"notes": ["By their coarse meshes of k-points, the list's energies can be several meV off.", "The polarisation is averaged over about 0.1 eV, and is negative since it favours the minority spin.", "This is the lowest state found from nine collinear starts. The list's distances and energies, per Rh, are from rougher runs with fewer k-points, on the structure relaxed from parallel spins. With the two compared states relaxed and with the full k-points, the best other state of short period (spins opposed in none of the pairs at 5.50 Å and all at 9.02 Å) lies 146 meV per Rh higher. Most of the moment lies outside the spheres of the atoms that count as magnetic, so these energies aren't couplings between those atoms' spins. An order that turns over less often, as with two layers up and two down, or unevenly, as with one spin in four, lies closer to parallel spins, at +72 meV per Rh in the rougher runs, but isn't counted as the best other state. The list leaves out further states, from +179 up.", "The ground state leaves out spin–orbit coupling, which is strong on Rh, and can change or remove the moments, and with them the order and any gap."]}}